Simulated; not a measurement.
{"formula": "Sc3Zr4Ti", "space_group": "Pmm2", "property": "magnetic ground state among collinear orders", "method": {"name": "r²SCAN", "program": "dft", "known_error": "On metals with no moment on V to Ni or in an f shell in our tests, it told rightly whether a magnet has a net moment or is an antiferromagnet in 4 of 7, gave moments to 7 of 18 that have no magnetic order, and made weak magnets' moments several times too large. Its competing phases and elements may have used any of our builds. Put on one zero, their energies agreed within 0.13 meV per atom in nine of ten, but about one magnetic run in fifty ended in another state."}, "notes": ["The moments are spins alone, and a site's is that within a sphere whose radius is about 0.4 of its atom's shortest bond.", "A label such as Sc3 counts that element's sites, in the structure's order."], "caution": "Some of these results are doubtful; see the notes after them.", "structure": {"cell": {"a": 3.17, "b": 4.916, "c": 11.693}, "sites": [["Sc", "1a", 0, 0, 0], ["Sc", "1b", 0, 0.5, 0.1333], ["Sc", "1c", 0.5, 0, 0.5079], ["Zr", "1a", 0, 0, 0.7405], ["Zr", "1b", 0, 0.5, 0.3989], ["Zr", "1c", 0.5, 0, 0.2463], ["Zr", "1d", 0.5, 0.5, 0.879], ["Ti", "1d", 0.5, 0.5, 0.6322]], "relaxed_in": "r²SCAN", "starting_structure": "a calculated one from the Alexandria database"}, "values": {"magnetic_order": "antiferromagnetic", "kind_of_order_is_decided_in_this_method": false, "net_moment_μB_per_formula_unit": 0.0, "site_moments_μB": {"Sc3": [0.03, -0.03], "Zr1": [0.12, -0.12], "Zr2": [0.08, -0.08], "Ti": [0.33, -0.33]}, "list_of_orders": [{"order": "the ground state's order (spins opposed in all of the Ti–Ti pairs at 11.69 Å)", "energy_meV_per_magnetic_atom": -1.1}, {"order": "parallel spins on Ti", "energy_meV_per_magnetic_atom": 0}, {"order": "no moments", "energy_meV_per_magnetic_atom": 1.5}]}, "ground_state": {"method": "r²SCAN", "program": "dft", "energy_above_hull_meV_per_atom": 70}, "notes_on_the_results": {"notes": ["By their coarse meshes of k-points, the list's energies can be several meV off.", "The magnetic order is undecided, since the lowest states are too close to rank with confidence. The values are for one of them. Spins are parallel out to 10.71 Å, and opposed in 1/3 of the Ti–Ti pairs at 11.70 Å and in all at 12.12 Å. The spins form alternating (001) layers, 11.7 Å apart. DFT often gives a metal weak moments that the real one lacks, so this one's may not be real.", "This is the lowest state found from ten collinear starts. The list's distances and energies, per Ti, are from rougher runs with fewer k-points, on the structure relaxed from parallel spins. With the full k-points, and relaxed only where that promised a gain, this state lies 0.6 meV per Ti below the state whose large Ti spins are parallel. Relaxing this order promised next to no gain, so its structure is the one to which the parallel start relaxed."]}}